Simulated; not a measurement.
{"formula": "CaCoP4O12", "space_group": "C2/c", "property": "band gap", "method": {"name": "HSE06, without phonons or spin–orbit coupling", "program": "dft", "known_error": "In our tests on 44 magnetic insulators of 3d metals, HSE06 missed the measured gap, mostly an edge of absorption, by 0.7 eV on average, and was usually too wide."}, "notes": ["Excitations within a partly filled d shell can absorb light far below this gap.", "Coordinates of k are in the reciprocal axes of the conventional cell.", "The remaining notes are on the crystal's structure and ground state.", "r²SCAN+U can choose the wrong magnetic order, or give one to a crystal that really has none."], "values": {"band_gap_eV": 5.02, "gap_type": "direct", "valence_top_at": "zone-boundary point k = (1, 0, 0)", "conduction_bottom_at": "zone-boundary point k = (1, 0, 0)", "least_direct_gap_eV": 5.02, "sizes_of_the_largest_moments_within_atomic_spheres_μB": {"Co": 2.66}}, "structure": {"cell": {"a": 12.231, "b": 8.715, "c": 9.918, "beta": 118.65}, "sites": [["Ca", "4e", 0, 0.5499, 0.25], ["Co", "4c", 0.25, 0.25, 0], ["P", "8f", 0.0029, 0.2206, 0.471], ["P", "8f", 0.1916, 0.0025, 0.6965], ["O", "8f", 0.0392, 0.3607, 0.4199], ["O", "8f", 0.0558, 0.2376, 0.9264], ["O", "8f", 0.0868, 0.1191, 0.1761], ["O", "8f", 0.1228, 0.1128, 0.5512], ["O", "8f", 0.2111, 0.4193, 0.8274], ["O", "8f", 0.233, 0.0855, 0.8424]], "relaxed_in": "r²SCAN+U (U = 2.3 eV on Co)", "starting_structure": "a calculated one from the Materials Project"}, "ground_state": {"method": "r²SCAN+U", "program": "dft", "energy_above_hull_meV_per_atom": 0, "band_gap_eV": 3.85, "magnetic_order": "antiferromagnetic"}, "notes_on_the_results": {"notes": ["The conduction bands are as low at the zone-boundary point k = (0, 0, 0.5), to within 0.01 eV."]}, "run_times": {"this_property": ["HSE06 single point with band energies (36 atoms, 16 k-points, bands at 7 k-points, spin-polarised): 1.9 min on 16 vCPUs (AMD EPYC)."]}}